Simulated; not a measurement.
{"formula": "Mn2SnS4", "space_group": "P2/m", "property": "Bader charges", "method": {"name": "r²SCAN, with Bader's analysis of the density", "program": "our DFT code", "known_error": "In our tests on over 100 crystals, our DFT code's and VASP's mean charges of an element differed by 0.01 e in the median, and by about 0.3 e at most, in perchlorates, where our DFT code's match a calculation with all the electrons."}, "notes": ["Sites are numbered by element in the order of the structure's list, and are given only where an element's atoms differ by 0.05 e or more.", "A Bader charge is not an oxidation state: in a salt it's usually smaller, and in an alloy it also counts how the atoms share the space.", "Our own script averages the atoms' charges, and gives any maximum of the density on a bond between two like atoms of a non-metal or metalloid to those atoms.", "Electrons between the atoms, as in an electride, count as an atom's unless the density has a maximum there.", "The values leave out spin–orbit coupling.", "The remaining notes are on the crystal's structure and ground state.", "Without a U, r²SCAN can turn an insulating sulfide or selenide with moments into a metal, as r²SCAN did GaV₄S₈ in our tests, though most such metals had no gap in HSE06 either.", "r²SCAN can give a metal moments that are too large, or that the real one lacks, and can choose the wrong order."], "structure": {"cell": {"a": 6.29, "b": 3.601, "c": 6.641, "beta": 108.09}, "sites": [["Mn", "1a", 0, 0, 0], ["Mn", "1e", 0.5, 0.5, 0], ["Sn", "1f", 0, 0.5, 0.5], ["S", "2m", 0.2648, 0, 0.7654], ["S", "2n", 0.2222, 0.5, 0.2028]], "relaxed_in": "r²SCAN", "starting_structure": "a calculated one from the Materials Project"}, "values": {"mean_charges_e": {"Mn": 1.31, "Sn": 1.32, "S": -0.99}, "charges_of_unlike_sites_e": {"Mn1": 1.34, "Mn2": 1.28, "S1": -1.05, "S2": -0.92}, "mean_basin_volumes_Å3": {"Mn": 10.6, "Sn": 18.3, "S": 25.9}}, "ground_state": {"method": "r²SCAN", "program": "our DFT code", "energy_above_hull_meV_per_atom": 106, "magnetic_order": "ferromagnetic"}, "notes_on_the_results": {"notes": ["The remaining notes are on the crystal's structure and ground state.", "Another structure of this formula, one from the Materials Project in space group Cmmm, lies 86 meV per atom below the crystal."]}, "run_times": {"this_property": ["Our DFT code, r²SCAN single point with Bader charges (7 atoms, 768 k-points, spin-polarised): 34 s on 16 vCPUs (Intel Xeon)."]}}